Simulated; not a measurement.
{"material": "amorphous SiO₂/largely crystalline HfO₂ with an oxide layer of 75% Mo and 25% Ba", "family": "dipole layers between amorphous silica and largely crystalline hafnia", "design": {"dopant": "Mo", "codopant": "Ba", "share": 25}, "added_cations_1e14_per_cm2": {"Ba": 1.81, "Mo": 5.44}, "method": "Learned potentials made this structure. NEP89 quenched the two films, and PET-MAD relaxed them, and then, with every mass set to 25 u, melted the middle of the stack at 5000 K, held it at 3200 K for 4.5 ps, cooled it to 1400 K in 9 ps and then to 100 K, and relaxed it. r²SCAN at 500 eV (PAW, Γ point, dipole correction) then relaxed it for up to 12 steps, towards 0.12 eV/Å. Atoms tagged 0 stayed where the potentials put them, and those tagged 2 moved as one body. The undoped stacks' and crystalline oxides' values were calculated beforehand in the DFT code, with the same PAW files. A threshold shift is the vacuum step of a blank, which is the same stack with a layer of HfO₂, less this stack's.", "check_against_measurements": "This method missed its check: for six elements, differences between mean shifts were 0.32 V off, where 0.25 was allowed and predicting no change gives 0.44. That supports a large change's direction, and not its size. The other quantities are unchecked. No measured shift was compared for Ba. No measured shift was compared for Mo.", "limits": "There is no silicon channel, gate metal or fixed charge, and the layer was put at the interface by hand. The potentials have no explicit long-range electrostatics. PET-MAD's energies favour large dipoles more than r²SCAN's do, so it probably exaggerates differences between layers. The slab's free faces can set its gap. The melt's height is fixed by an assumed volume for each oxide, which the added thickness mostly repeats.", "note": "This is one small glass. Its step scatters from glass to glass by 0.6 to 1.2 V, depending on the layer, so only the mean of many is a prediction. A state's shares are as the DFT code divides it among the atoms, and another division would give other shares.", "zero_of_the_shifts": "The blank only adds HfO₂ to HfO₂, which should shift nothing, yet its vacuum step lies 0.26 ± 0.05 V from that of the stack with no layer, for an unknown cause. So the zero of these shifts is unsure by about that much, and those from the blank were mostly more negative than the measured ones.", "threshold_shift_of_all_cells_V": {"mean": -0.727, "standard_error": 0.089, "cells": 125, "mean_from_the_stack_with_no_layer": -0.458}, "r2SCAN": {"vacuum_step_hafnia_less_silica_eV": -0.885, "slab_gap_eV": 2.169, "highest_filled_state_shares": {"O": 0.95, "Si": 0.0, "Hf": 0.05, "Mo": 0.0, "Ba": 0.0}, "lowest_empty_state_shares": {"O": 0.4, "Si": 0.0, "Hf": 0.02, "Mo": 0.58, "Ba": 0.0}, "threshold_shift_V": -0.53, "largest_force_left_eV_per_angstrom": 0.062, "dopants": {"Ba": {"effective_coordination_number": 4.79, "oxygen_bond_angstrom": 2.697, "share_of_its_oxygens_on_Si": 0.44, "share_of_its_oxygens_on_Hf": 0.22}, "Mo": {"effective_coordination_number": 4.04, "oxygen_bond_angstrom": 1.789, "share_of_its_oxygens_on_Si": 0.12, "share_of_its_oxygens_on_Hf": 0.62}}, "Si_O_Si_bridges": 45, "oxygens_on_one_Si": 6, "O_O_bonds": 0}, "structure_from_the_learned_potentials": {"cell_angstrom": [10.5, 10.5, 31.0], "elements": "O O O O O Si Si O Si Si Si O Si Si O O O Si O Si Si O O Si Si Si O O O O O Si O O O O O O O O Si O O O Si O O O O O O O O Si O O O Si Si O Si Si Si O Si O Si O O O O O Hf O O O Hf O Hf O O O O O O O Hf O O O Hf Hf O O O O Hf O O O O O O Hf Hf O Hf O Hf O O Hf O O Hf Hf O O Hf O Hf O Hf O Hf O Hf O O Hf O Hf O O Hf O O O O O O O Hf Hf O Mo Ba O O Mo O O O O O O O O O Mo Mo Mo O O O O Ba O O Mo O O", "tags": "1010110000001111001011010011000100110011101000010101110010110100101101102112222212121122122122212121111111122221112221122112111222121212212112111111111111111111111111111111", "positions_angstrom": [[9.647, 7.412, 10.976], [6.463, 9.793, 5.474], [6.149, 7.669, 12.315], [7.145, 3.904, 5.854], [6.878, 2.118, 13.116], [9.339, 0.772, 9.242], [5.062, 9.721, 6.312], [4.737, 3.018, 6.398], [2.286, 0.317, 6.391], [1.471, 7.931, 7.66], [6.609, 5.971, 8.747], [3.157, 4.156, 8.128], [3.458, 5.343, 12.121], [9.391, 5.854, 11.622], [1.158, 8.035, 9.239], [7.464, 3.576, 15.754], [5.326, 6.929, 8.372], [5.747, 4.28, 6.589], [1.296, 8.933, 11.548], [3.699, 2.698, 7.587], [0.166, 8.549, 10.402], [4.733, 1.849, 11.426], [3.79, 0.089, 5.755], [5.554, 1.249, 12.687], [8.681, 3.822, 6.422], [6.807, 9.943, 8.741], [9.893, 9.93, 10.0], [2.936, 0.261, 10.196], [4.597, 8.189, 6.202], [6.177, 4.528, 8.14], [0.676, 4.201, 8.766], [3.684, 1.712, 10.182], [8.748, 3.639, 8.042], [8.982, 10.395, 5.534], [7.934, 5.804, 12.467], [6.79, 6.047, 10.292], [1.889, 9.407, 7.103], [8.011, 6.479, 8.026], [9.753, 2.175, 9.95], [7.694, 0.709, 9.252], [2.203, 4.193, 9.465], [4.516, 2.015, 8.806], [4.721, 1.136, 14.07], [9.978, 0.842, 7.751], [9.97, 1.032, 6.135], [5.452, 10.163, 7.851], [8.366, 7.775, 5.712], [2.458, 2.773, 10.235], [2.732, 6.909, 7.408], [3.037, 6.498, 13.127], [0.962, 0.732, 5.527], [0.255, 7.41, 19.432], [2.767, 0.065, 12.772], [2.733, 9.71, 11.422], [9.45, 2.54, 5.775], [2.49, 1.681, 7.265], [4.033, 8.741, 11.312], [7.912, 9.303, 6.053], [5.639, 8.941, 11.446], [6.394, 9.049, 10.024], [9.066, 6.73, 6.766], [6.472, 6.136, 11.845], [4.341, 6.862, 7.063], [4.889, 5.607, 6.158], [3.31, 0.319, 14.288], [9.337, 5.275, 6.084], [9.725, 3.69, 9.332], [6.029, 10.251, 12.301], [0.046, 7.358, 7.096], [2.74, 5.278, 10.603], [9.233, 4.763, 10.422], [7.828, 9.237, 7.686], [9.555, 9.395, 23.986], [6.856, 9.995, 18.258], [3.996, 5.662, 17.422], [0.168, 0.646, 23.707], [6.886, 7.645, 25.077], [5.735, 2.395, 25.516], [4.296, 2.394, 23.997], [2.927, 9.387, 25.459], [8.51, 8.496, 19.527], [0.483, 5.896, 25.522], [8.225, 6.33, 18.168], [5.736, 5.899, 25.516], [2.284, 1.561, 14.728], [1.577, 9.052, 21.124], [6.887, 4.146, 25.082], [2.926, 5.89, 25.47], [4.929, 4.107, 15.344], [0.168, 4.144, 23.71], [9.552, 2.396, 23.989], [10.432, 9.501, 19.949], [2.89, 0.644, 23.512], [5.415, 4.144, 23.701], [2.927, 2.386, 25.475], [9.189, 4.206, 19.563], [9.554, 5.896, 23.985], [8.942, 0.617, 19.699], [0.483, 2.393, 25.526], [7.903, 8.313, 16.39], [9.648, 4.842, 16.612], [1.272, 5.464, 18.51], [7.927, 2.282, 18.07], [0.879, 4.061, 17.095], [8.183, 4.305, 17.787], [0.978, 0.817, 20.335], [7.822, 7.828, 21.407], [5.417, 7.642, 23.691], [4.298, 5.892, 23.996], [2.893, 7.632, 23.511], [8.174, 2.399, 25.454], [2.96, 7.645, 21.479], [9.456, 2.184, 14.532], [1.066, 3.711, 20.701], [1.635, 7.641, 25.096], [1.634, 4.14, 25.102], [8.143, 4.145, 23.498], [3.99, 9.339, 21.905], [2.855, 4.303, 21.433], [8.143, 0.65, 23.497], [6.884, 0.646, 25.08], [6.492, 6.758, 20.388], [10.19, 2.374, 20.016], [8.174, 9.396, 25.447], [10.494, 5.578, 20.367], [9.661, 10.208, 17.524], [7.825, 0.64, 21.471], [2.891, 4.133, 23.518], [0.484, 9.393, 25.524], [4.3, 9.392, 23.988], [9.279, 6.248, 21.744], [1.636, 0.642, 25.098], [1.644, 6.033, 21.471], [0.171, 7.646, 23.702], [5.081, 5.964, 19.298], [5.735, 9.395, 25.51], [8.175, 5.899, 25.449], [9.429, 9.4, 21.76], [8.145, 7.643, 23.495], [6.79, 9.468, 21.643], [3.661, 2.362, 21.704], [5.413, 0.646, 23.695], [4.863, 2.187, 19.8], [2.717, 0.368, 21.337], [5.13, 2.392, 17.789], [4.481, 3.929, 16.982], [0.809, 7.3, 14.079], [0.619, 2.592, 12.606], [9.317, 2.15, 21.832], [8.161, 0.54, 17.735], [7.532, 0.781, 15.875], [4.161, 5.924, 21.776], [0.072, 5.578, 12.616], [1.506, 9.077, 18.335], [2.804, 3.32, 16.938], [6.491, 1.874, 20.754], [3.339, 7.271, 19.403], [1.127, 4.184, 14.952], [3.374, 9.488, 15.111], [7.793, 2.188, 14.768], [1.836, 7.357, 18.252], [1.744, 3.04, 13.756], [0.176, 2.557, 18.024], [5.735, 7.51, 17.896], [3.805, 0.578, 19.752], [5.124, 5.272, 12.098], [4.614, 7.336, 15.269], [6.185, 4.7, 18.14], [1.932, 7.153, 16.523], [7.481, 7.913, 18.002], [4.097, 4.157, 19.801], [3.084, 3.867, 12.839]]}, "structure_after_r2SCAN": {"cell_angstrom": [10.5, 10.5, 31.0], "elements": "O O O O O Si Si O Si Si Si O Si Si O O O Si O Si Si O O Si Si Si O O O O O Si O O O O O O O O Si O O O Si O O O O O O O O Si O O O Si Si O Si Si Si O Si O Si O O O O O Hf O O O Hf O Hf O O O O O O O Hf O O O Hf Hf O O O O Hf O O O O O O Hf Hf O Hf O Hf O O Hf O O Hf Hf O O Hf O Hf O Hf O Hf O Hf O O Hf O Hf O O Hf O O O O O O O Hf Hf O Mo Ba O O Mo O O O O O O O O O Mo Mo Mo O O O O Ba O O Mo O O", "tags": "1010110000001111001011010011000100110011101000010101110010110100101101102112222212121122122122212121111111122221112221122112111222121212212112111111111111111111111111111111", "positions_angstrom": [[9.619, 7.434, 10.964], [6.463, 9.793, 5.474], [6.126, 7.687, 12.294], [7.145, 3.904, 5.854], [6.683, 2.258, 13.111], [9.33, 0.787, 9.237], [5.062, 9.721, 6.312], [4.737, 3.018, 6.398], [2.286, 0.317, 6.391], [1.471, 7.931, 7.66], [6.609, 5.971, 8.747], [3.157, 4.156, 8.128], [3.428, 5.387, 12.122], [9.384, 5.872, 11.626], [1.146, 8.035, 9.232], [7.143, 3.875, 15.703], [5.326, 6.929, 8.372], [5.747, 4.28, 6.589], [1.282, 8.947, 11.511], [3.699, 2.698, 7.587], [0.142, 8.555, 10.38], [4.668, 1.792, 11.399], [3.79, 0.089, 5.755], [5.454, 1.259, 12.705], [8.681, 3.822, 6.422], [6.807, 9.943, 8.741], [9.876, 9.938, 9.986], [2.89, 0.245, 10.072], [4.597, 8.189, 6.202], [6.177, 4.528, 8.14], [0.676, 4.201, 8.766], [3.641, 1.697, 10.145], [8.748, 3.639, 8.042], [8.982, 10.395, 5.534], [7.917, 5.818, 12.457], [6.772, 6.05, 10.291], [1.889, 9.407, 7.103], [8.011, 6.479, 8.026], [9.745, 2.184, 9.949], [7.688, 0.721, 9.231], [2.199, 4.199, 9.463], [4.516, 2.015, 8.806], [4.549, 1.116, 14.038], [9.978, 0.842, 7.751], [9.97, 1.032, 6.135], [5.452, 10.163, 7.851], [8.366, 7.775, 5.712], [2.435, 2.773, 10.223], [2.732, 6.909, 7.408], [3.024, 6.59, 13.076], [0.962, 0.732, 5.527], [-0.226, 7.697, 19.368], [2.578, 0.293, 12.618], [2.677, 9.793, 11.37], [9.45, 2.54, 5.775], [2.49, 1.681, 7.265], [4.016, 8.876, 11.404], [7.912, 9.303, 6.053], [5.635, 9.002, 11.485], [6.367, 9.095, 10.047], [9.066, 6.73, 6.766], [6.448, 6.148, 11.844], [4.341, 6.862, 7.063], [4.889, 5.607, 6.158], [3.06, 0.427, 14.171], [9.337, 5.275, 6.084], [9.723, 3.7, 9.336], [6.061, 10.291, 12.364], [0.046, 7.358, 7.096], [2.738, 5.293, 10.586], [9.232, 4.777, 10.424], [7.828, 9.237, 7.686], [9.038, 9.728, 23.994], [6.403, 10.424, 18.286], [3.616, 5.948, 17.41], [-0.35, 0.978, 23.715], [6.369, 7.978, 25.085], [5.218, 2.728, 25.525], [3.778, 2.726, 24.005], [2.41, 9.719, 25.467], [8.017, 8.788, 19.521], [-0.035, 6.228, 25.53], [7.759, 6.688, 17.944], [5.218, 6.231, 25.525], [2.103, 1.693, 14.67], [1.096, 9.355, 21.093], [6.37, 4.478, 25.09], [2.408, 6.223, 25.478], [4.608, 4.437, 15.362], [-0.349, 4.476, 23.718], [9.035, 2.728, 23.997], [9.968, 9.816, 19.9], [2.372, 0.976, 23.52], [4.898, 4.476, 23.709], [2.409, 2.718, 25.484], [8.748, 4.553, 19.53], [9.036, 6.228, 23.993], [8.473, 0.946, 19.71], [-0.034, 2.725, 25.534], [7.269, 8.797, 16.389], [9.324, 5.084, 16.607], [0.892, 5.728, 18.579], [7.647, 2.596, 17.999], [0.561, 4.345, 17.118], [7.803, 4.644, 17.749], [0.485, 1.121, 20.351], [7.346, 8.154, 21.424], [4.899, 7.974, 23.699], [3.781, 6.224, 24.004], [2.375, 7.964, 23.519], [7.657, 2.732, 25.462], [2.478, 7.968, 21.48], [9.239, 2.558, 14.532], [0.581, 4.027, 20.768], [1.118, 7.973, 25.104], [1.116, 4.473, 25.11], [7.626, 4.478, 23.506], [3.49, 9.668, 21.913], [2.388, 4.619, 21.442], [7.625, 0.982, 23.505], [6.366, 0.979, 25.088], [6.08, 7.033, 20.382], [9.727, 2.701, 20.036], [7.657, 9.729, 25.455], [10.045, 5.907, 20.392], [9.262, 10.399, 17.67], [7.351, 0.948, 21.476], [2.373, 4.466, 23.526], [-0.033, 9.726, 25.532], [3.782, 9.724, 23.996], [8.812, 6.58, 21.743], [1.118, 0.974, 25.106], [1.175, 6.356, 21.495], [-0.346, 7.979, 23.71], [4.642, 6.258, 19.325], [5.218, 9.728, 25.518], [7.658, 6.232, 25.457], [8.934, 9.723, 21.736], [7.628, 7.976, 23.503], [6.296, 9.786, 21.619], [3.185, 2.678, 21.716], [4.896, 0.978, 23.703], [4.389, 2.49, 19.81], [2.226, 0.687, 21.342], [4.802, 2.697, 17.822], [4.139, 4.218, 16.999], [0.823, 7.544, 13.952], [0.453, 2.761, 12.592], [8.827, 2.482, 21.836], [7.782, 0.833, 17.748], [7.335, 1.074, 15.846], [3.685, 6.244, 21.781], [0.078, 5.644, 12.611], [1.124, 9.353, 18.357], [2.48, 3.573, 16.943], [6.024, 2.189, 20.746], [2.899, 7.54, 19.423], [0.912, 4.336, 14.958], [3.004, 9.528, 14.885], [7.574, 2.489, 14.752], [1.397, 7.628, 18.256], [1.559, 3.218, 13.759], [-0.104, 2.863, 18.087], [5.254, 7.852, 17.96], [3.296, 0.908, 19.747], [5.096, 5.282, 12.095], [4.46, 7.468, 15.273], [5.784, 5.024, 18.148], [1.457, 7.377, 16.534], [6.995, 8.268, 18.004], [3.642, 4.456, 19.799], [2.971, 3.959, 12.864]]}, "run_times": ["melt and quench of 2 cells with the learned potential PET-MAD, 64 runs (172 atoms): 2,215 to 5,011 s each on 4 vCPUs (AMD EPYC, Intel Xeon).", "r²SCAN relaxation, 128 runs (172 atoms): 112 to 2,247 s each on 16 vCPUs (AMD EPYC, Intel Xeon).", "HSE06 single point, 4 runs (172 atoms): 556 to 752 s each on 16 vCPUs (AMD EPYC, Intel Xeon)."]}